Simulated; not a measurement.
{"formula": "BaTe6", "space_group": "P2_1/m", "property": "relaxed structure and formation energy", "method": {"name": "r²SCAN+rVV10", "program": "dft"}, "notes": ["A learned potential took the relaxation's first steps, and DFT finished it. No distortion of lower symmetry was looked for, except any that an order of spins or orbitals brings, so the crystal may be unstable against one.", "The values with spin–orbit coupling rest on a further run, with no atom moved. All the others leave it out.", "The hull is built from a list of measured and predicted phases of these elements, in the same method. Most of those were relaxed by a learned potential and then loosely by DFT, which in a few left the potential's cell as it was.", "The states at the Fermi level are averaged over about 0.1 eV.", "A label such as Te1 counts that element's sites, in the structure's order.", "The formation energy is relative to bcc Ba and trigonal Te.", "Our list of phases has no other structure of this formula, so none was compared."], "caution": "Some of these results are doubtful; see the notes after them.", "values": {"formation_energy_eV_per_atom": -0.508, "energy_above_hull_meV_per_atom": 111, "cohesive_energy_eV_per_atom": 2.97, "band_gap_eV": 0.0, "states_at_fermi_level_per_eV_per_atom": 0.27, "unenhanced_sommerfeld_coefficient_mJ_per_K2_per_mol_of_atoms": 0.63, "density_g_per_cm3": 5.89, "volume_Å3_per_atom": 36.35, "magnetic_order": "none", "formation_energy_with_spin_orbit_eV_per_atom": -0.508, "band_gap_with_spin_orbit_eV": 0.0, "states_at_fermi_level_with_spin_orbit_per_eV_per_atom": 0.28, "dimensions_of_bonding": 3, "is_polar": false, "nearest_neighbours_Å": {"Te–Te": 2.8, "Ba–Te": 3.53}, "neighbours": {"Ba": "10 Te at 3.53 to 4.03 Å [1 more Te at 4.46 Å]", "Te1": "4 Te (1 at 2.89, 1 at 3.12 and 2 at 3.17 Å)", "Te2": "3 Te (1 at 2.84, 1 at 3.21 and 1 at 3.23 Å) and 3 Ba (2 at 3.62 and 1 at 4.03 Å)", "Te3": "6 Te at 2.84 to 3.34 Å", "Te4": "4 Te (1 at 2.80 and 3 at 3.21 to 3.34 Å) and 2 Ba at 3.55 Å", "Te5": "4 Te (1 at 2.89, 2 at 3.11 and 1 at 3.21 Å) and 1 Ba at 4.03 Å", "Te6": "1 Te at 2.80 Å and 4 Ba (1 at 3.53, 1 at 3.56 and 2 at 3.63 Å)"}, "lowest_mixture_of_other_formulas": [{"formula": "BaTe3", "space_group": "P-42_1m", "share_of_atoms": 0.571, "formation_energy_eV_per_atom": -1.085, "structure_is_from": "the Materials Project"}, {"formula": "Te", "share_of_atoms": 0.429}], "energy_above_that_mixture_meV_per_atom": 111}, "structure": {"cell": {"a": 6.424, "b": 6.187, "c": 13.047, "beta": 101.02}, "sites": [["Ba", "2e", 0.1416, 0.25, 0.3735], ["Te", "2e", 0.0259, 0.25, 0.0254], ["Te", "2e", 0.1518, 0.25, 0.6832], ["Te", "2e", 0.3811, 0.25, 0.8925], ["Te", "2e", 0.6606, 0.25, 0.7015], ["Te", "2e", 0.6604, 0.25, 0.1249], ["Te", "2e", 0.6892, 0.25, 0.4898]], "relaxed_in": "r²SCAN+rVV10", "before_relaxation": {"source": "a calculated one from the Open Quantum Materials Database", "space_group": "P2_1/m", "cell": {"a": 6.481, "b": 6.16, "c": 13.838, "beta": 100.51}, "sites": [["Ba", "2e", 0.1489, 0.25, 0.3837], ["Te", "2e", 0.0334, 0.25, 0.0241], ["Te", "2e", 0.1504, 0.25, 0.6869], ["Te", "2e", 0.3855, 0.25, 0.8854], ["Te", "2e", 0.65, 0.25, 0.694], ["Te", "2e", 0.6587, 0.25, 0.1074], ["Te", "2e", 0.6949, 0.25, 0.4938]]}}, "notes_on_the_results": {"notes": ["In a separate calculation of its elastic constants at 0 K, a strain lowered the structure's energy, so it came out mechanically unstable. These values are for it undistorted.", "Through its 10 Te, Ba shares faces with 4 Ba, edges with 2 Ba, and corners with 2 Ba.", "No moments survive from a start with parallel spins.", "Its electrons could fill whole bands, but these overlap the next by at least 1.85 eV."], "on_the_method": {"known_error": "On compounds with a large volume per atom in our tests, it missed measured formation enthalpies by 0.06 eV per atom and volumes by 1.7% on average. Its competing phases and elements may have used any of our builds. Put on one zero, their energies agreed within 0.13 meV per atom in nine of ten, but about one magnetic run in fifty ended in another state."}}, "run_times": {"relaxation_and_ground_state": ["The learned potential PET-MAD, first guess at the structure, which DFT may not use (14 atoms): 11 s on 4 vCPUs (Intel Xeon).", "r²SCAN+rVV10 single point, 3 runs (14 atoms): from 9 s (24 k-points, spin-polarised) to 18 s (72 k-points, spin-polarised, light settings) on 16 vCPUs (AMD EPYC), summing to 39 s.", "r²SCAN+rVV10 relaxation, 2 runs (14 atoms): 58 s (72 k-points, 14 steps) and 71 s (180 k-points, 13 steps) on 16 vCPUs (AMD EPYC).", "r²SCAN+rVV10 single point with band energies (14 atoms, 96 k-points, bands at 152 k-points): 38 s on 16 vCPUs (AMD EPYC).", "r²SCAN+rVV10 single point with density of states (14 atoms, 50 k-points, 400-point k-mesh for the density of states): 19 s on 16 vCPUs (AMD EPYC).", "r²SCAN+rVV10+SOC single point with density of states (14 atoms, 50 k-points, 400-point k-mesh for the density of states): 78 s on 16 vCPUs (AMD EPYC).", "Together these used 82 vCPU-minutes."]}}